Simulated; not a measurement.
{"formula": "Li2TlBiCl6", "space_group": "R-3", "property": "electric field gradients and quadrupole couplings", "method": {"name": "r²SCAN+rVV10", "program": "dft", "known_error": "In our tests on 74 crystals, 83 quadrupole couplings of various elements lay typically 10% from the measured ones, and within 25% four times in five, though small ones can be far off."}, "notes": ["The gradients are for atoms at rest. Vzz is the tensor's principal value of largest size. A coupling is the size of eQVzz/h, for the isotope's tabulated quadrupole moment Q (Stone, IAEA, INDC(NDS)-0833, 2021, and for Bi arXiv:2503.19488). The gradients are calculated with harder PAW data than usual, which can change the gradients at elements other than Bi by about a tenth.", "Spin–orbit coupling is left out, which can move the gradients at and beside Tl and Bi. In our tests it moved some heavy elements' by next to nothing, and Bi's in Bi₂Se₃ by over half.", "The remaining notes are on the crystal's structure and ground state.", "Without spin–orbit coupling, the gap in r²SCAN+rVV10 of a compound of Pb, Bi or Po can be far wider than the real one, as it is in PbTe and Bi₂Te₃.", "With spin–orbit coupling a gap in r²SCAN+rVV10 is usually too narrow, so it needn't be nearer the real one than the gap without."], "structure": {"cell": {"a": 6.575, "c": 22.729}, "sites": [["Li", "6c", 0, 0, 0.1708], ["Tl", "3a", 0, 0, 0], ["Bi", "3b", 0, 0, 0.5], ["Cl", "18f", -0.002, 0.3471, 0.564]], "relaxed_in": "r²SCAN+rVV10", "starting_structure": "a calculated one from the Alexandria database"}, "values": {"sites": {"Li": {"Vzz_1e21_V_per_m2": 0.0}, "Tl": {"Vzz_1e21_V_per_m2": -9.18, "asymmetry": 0.0}, "Bi": {"Vzz_1e21_V_per_m2": 5.21, "asymmetry": 0.0, "Vzz_axis": "along c", "isotope": "209Bi", "quadrupole_coupling_size_MHz": 53.2, "highest_NQR_line_MHz": 8.86}, "Cl": {"Vzz_1e21_V_per_m2": 7.9, "asymmetry": 0.21, "isotope": "35Cl", "quadrupole_coupling_size_MHz": 15.6, "highest_NQR_line_MHz": 7.86}}}, "ground_state": {"method": "r²SCAN+rVV10", "program": "dft", "energy_above_hull_meV_per_atom": 42, "magnetic_order": "none"}, "notes_on_the_results": {"notes": ["By Löwdin's projections, Bi's p orbital along the axis of Vzz holds 0.59 electrons, and the two across it 0.62 each on average. These counts move charge from anions to cations, so they compare only between sites with like neighbours, and to about 0.03 electron. In our tests an imbalance of under 0.2 electron followed the gradient poorly.", "At Li, Vzz is under 0.005 in size, and is counted as zero."]}, "run_times": {"this_property": ["r²SCAN+rVV10 single point with electric field gradients (10 atoms, 196 k-points, 800 eV cutoff): 24 s on 16 vCPUs (Intel Xeon).", "r²SCAN+rVV10 single point (10 atoms, 196 k-points): 13 s on 16 vCPUs (Intel Xeon).", "Together these used 9.9 vCPU-minutes."]}}